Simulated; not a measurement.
{"formula": "TeSe", "space_group": "P1", "property": "point defect", "of": {"defect": "Br on Se's site", "site": ["Se", "1a", 0.504, 0.23, 0.6816]}, "method": {"name": "HSE06 supercell at one k-point, with the atoms held where r²SCAN+rVV10 left them after a search in PBEsol, and corrected for its size", "program": "VASP 6.6.1, with our DFT code for the band gap and the permittivities, our DFT code for the step to the valence-band top, and pydefect 0.10.1 for the correction", "known_error": "Twenty donors' levels were 0.13 eV from measured ones on average, but the eight deeper than 0.1 eV were 0.3 off and the worst 1.2. Any check of this hybrid's levels against measurement, here or in the notes, used r²SCAN's step from the supercell's highest filled level to the valence-band top. None was repeated with the hybrid's own step, which is used here. That step is calculated in our DFT code, and is taken to be the same in VASP."}, "notes": ["Charges from +1 to −1 were calculated, in a supercell of 48 atoms whose images lie 11.5 Å apart. There, at one mean-value k-point, away from Γ, VASP relaxed 13 defect structures with PBEsol, and then, with r²SCAN+rVV10, the best at each charge that the defect held. A relaxation stops, often at its first step in the second functional, once it is predicted to gain under 4 meV more in the first or 8 meV in the second, and that gain is counted. One that runs out of steps may have up to 50 meV left. The size correction (after Kumagai and Oba) uses a static permittivity of 19 to 31 by axis. Of three sites it is on the one that is lowest at a charge of +1, by 0.09 and 0.25 eV in PBEsol. Its other charges were started only there, and on another site its levels may differ.", "Only the nearest neighbours are listed, so longer bonds may be left out.", "The remaining notes are on the crystal's structure and ground state.", "Without spin–orbit coupling, a narrow gap in r²SCAN+rVV10 of a compound of Sb, Te, Hg or Tl can be too wide as well as too narrow.", "With spin–orbit coupling a gap in r²SCAN+rVV10 is usually too narrow, so it needn't be nearer the real one than the gap without."], "caution": "Some of these results are doubtful; see the notes after them.", "values": {"host_band_gap_eV": 1.02, "stable_charges": [1, 0], "further_charges_may_be_stable": true, "transition_levels": [{"charges": "+1/0", "above_valence_band_eV": 0.75, "below_conduction_band_eV": 0.27}]}, "structure": {"cell": {"a": 4.314, "b": 4.361, "c": 10.986, "alpha": 89.07, "beta": 89.46, "gamma": 61.12}, "sites": [["Te", "1a", 0, 0, 0], ["Te", "1a", 0.0043, 0.9924, 0.5149], ["Te", "1a", 0.7362, 0.7229, 0.336], ["Se", "1a", 0.5047, 0.2229, 0.1666], ["Se", "1a", 0.504, 0.23, 0.6816], ["Se", "1a", 0.7339, 0.7725, 0.8357]], "relaxed_in": "r²SCAN+rVV10", "starting_structure": "a calculated one from the Materials Project"}, "ground_state": {"method": "r²SCAN+rVV10", "program": "our DFT code", "energy_above_hull_meV_per_atom": 2, "magnetic_order": "none"}, "notes_on_the_results": {"notes": ["VASP then ran HSE06 on three of the defect's structures and on the perfect cell, with the atoms held. Those are the states that were stable in r²SCAN or might become so, and the hybrid hasn't tested any other charge. The valence-band top is the perfect cell's highest level, moved by HSE06's own step from its k-point to the true top, and the gap of 1.0 eV is HSE06's by our DFT code. These values leave out spin–orbit coupling, which narrows the ground state's gap by 0.14 eV. The step from the perfect cell's highest filled level to the valence-band top is 0.41 eV, by two HSE06 runs in our DFT code on r²SCAN+rVV10's structures: the perfect supercell at its one k-point, and the crystal's own cell on a k-mesh. Having only one k-point shifts that level, usually downwards through the exact exchange, and counting the step from it cancels that error.", "A charge of −1 isn't counted, since its last carriers may belong to the host, and stay near the defect only in so small a cell. But it may be a real state of the defect.", "As the Fermi level rises through the gap, the defect's charge seems to go from +1 to 0, then −1. (+1/0) lies 0.75 eV above the valence-band top and 0.27 eV below the conduction-band bottom. (0/−1) isn't settled, and came out 0.87 eV above the valence-band top and 0.14 eV below the conduction-band bottom.", "Counting from the valence-band top, the study from r²SCAN+rVV10's energies, in the same gap, has (+1/0) at 0.73 eV.", "At a charge of +1, it has 2 Te at 2.88 to 3.44 Å and 1 Se at 2.91 Å, where Se had 1 Se at 2.42 Å and 2 Te at 2.63 to 3.37 Å, and lies 0.3 Å off the site, and one Se atom has moved 0.8 Å away from the defect's site. At a charge of 0, with one unpaired electron and 50% of the atoms' spin on one Se, it has 1 Te at 2.72 Å and 1 Se at 3.15 Å, where Se had 1 Se at 2.42 Å and 1 Te at 2.63 Å, and lies 0.3 Å off the site. At a charge of −1, it has 1 Te at 2.69 Å, where Se had 1 Se at 2.42 Å and 1 Te at 2.63 Å (of which 1 Se is now 3.31 Å away), and lies 0.4 Å off the site.", "At a charge of −1 the extra electrons spread widely from each of the search's usual starting structures that settled in PBEsol, whose conduction band lies too low. So four distorted starting structures were relaxed again at a k-point where that band lies 0.24 eV higher. The lowest structure that kept those electrons localised gave no such state back at the usual k-point, with its atoms held. A DX centre isn't ruled out."]}, "run_times": {"this_property": ["Our DFT code, r²SCAN single point, 2 runs (6 atoms): 10 s (50 k-points) and 26 s (252 k-points) on 4 vCPUs (Intel Xeon).", "Our DFT code, r²SCAN single point with band energies, 5 runs (6 atoms): from 14 s (140 k-points, bands at 15 k-points) to 56 s (140 k-points, bands at 370 k-points) on 4 vCPUs, summing to 2.3 min.", "Our DFT code, r²SCAN single point with band energies (6 atoms, 140 k-points, bands at 15 k-points): 5 s on 16 vCPUs (AMD EPYC).", "Our DFT code, HSE06 single point with band energies (6 atoms, 96 k-points, bands at 7 k-points): 4.0 min on 16 vCPUs (AMD EPYC).", "Our DFT code, r²SCAN DFPT Γ-point phonons, permittivity and Born charges with their ground state (6 atoms, 252 k-points, further k-points of its own for the field's response): 3.2 min on 16 vCPUs (AMD EPYC).", "pydefect, finite-size charge corrections, 15 runs: 2 to 3 s each on 4 vCPUs (AMD EPYC), summing to 40 s.", "Our DFT code, HSE06 single point of the perfect supercell for the step to the valence-band top (48 atoms, 1 k-point): 54 s on 16 vCPUs (Intel Xeon).", "Our DFT code, HSE06 single point with band edges for the step to the valence-band top (6 atoms, 147 k-points): 61 s on 16 vCPUs (Intel Xeon).", "Its runs, timed or not, include those on the perfect crystal, and the semilocal search for the defect's structures."]}}